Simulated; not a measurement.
{"formula": "Mg2Zn3SeS4", "space_group": "I-4m2", "property": "Seebeck coefficient against doping and temperature", "of": {"carriers": "holes"}, "method": {"name": "Boltzmann equation at a constant relaxation time, on r²SCAN's bands with spin–orbit coupling", "program": "The DFT code and BoltzTraP2 26.3.1", "known_error": "In our only tests with gaps over 1 eV in r²SCAN, on three oxides and TiCoSb, whose gaps reach 2.2 eV, it fell short of all 14 measured coefficients, typically by a third. Our checks add no k-points between the lines that a note describes, so a value can occasionally be off by several times what they show, above all where many bands cross near an edge, as in a supercell."}, "notes": ["Each mass is that of one parabolic band with as many holes and the same conductivity or Seebeck coefficient.", "The values without an axis are for grains of all orientations side by side.", "While one sign of carrier conducts, the coefficient depends on how the relaxation time changes with energy, and not on its length. The second set of values has scattering in proportion to the density of states, which in doped crystals missed measurements by more, nearly always falling short, and sometimes had the wrong sign.", "Doping only moves the Fermi level in the static crystal's bands, which is crude at 10²¹ per cm³. Phonon drag and polarons are left out, and whether the crystal can be so doped or so heated isn't calculated.", "The remaining notes are on the crystal's structure and ground state.", "The gap in r²SCAN is typically 20 to 30% too narrow, by our tests."], "caution": "Some of these results are doubtful; see the notes after them.", "structure": {"cell": {"a": 3.917, "c": 27.898}, "sites": [["Mg", "4e", 0, 0, 0.1925], ["Zn", "2a", 0, 0, 0], ["Zn", "4e", 0, 0, 0.4066], ["Se", "2c", 0, 0.5, 0.25], ["S", "4f", 0, 0.5, 0.0467], ["S", "4f", 0, 0.5, 0.6403]], "relaxed_in": "r²SCAN", "starting_structure": "a calculated one, made by putting other elements into a structure from the Materials Project or the Crystallography Open Database and relaxing it with the learned potential PET-OMat"}, "values": {"net_doping_per_cm3": [1e+18, 1e+19, 1e+20, 1e+21], "seebeck_coefficient_microvolt_per_K": {"300 K": [631, 434, 247, 113], "600 K": [745, 547, 352, 169], "900 K": [792, 594, 396, 203]}, "seebeck_coefficient_with_scattering_by_density_of_states_microvolt_per_K": {"300 K": [548, 351, 171, 67], "600 K": [677, 479, 287, 135], "900 K": [745, 547, 351, 174]}, "seebeck_coefficient_by_axis_microvolt_per_K": {"a": {"300 K": [646, 449, 263, 125], "600 K": [760, 561, 365, 177], "900 K": [801, 603, 405, 208]}, "c": {"300 K": [594, 396, 204, 48], "600 K": [680, 482, 286, 112], "900 K": [736, 538, 341, 158]}}, "conductivity_over_relaxation_time_1e18_per_ohm_m_s": {"300 K": [0.018, 0.18, 1.8, 17], "600 K": [0.017, 0.17, 1.7, 17], "900 K": [0.017, 0.17, 1.7, 16]}, "conductivity_over_relaxation_time_by_axis_1e18_per_ohm_m_s": {"a": {"300 K": [0.02, 0.2, 2.0, 21], "600 K": [0.021, 0.21, 2.1, 22], "900 K": [0.022, 0.22, 2.2, 22]}, "c": {"300 K": [0.016, 0.15, 1.4, 7.5], "600 K": [0.0092, 0.092, 0.88, 6.1], "900 K": [0.0067, 0.066, 0.65, 5.2]}}, "fermi_level_below_the_valence_band_top_eV": {"300 K": [-0.12, -0.06, 0.01, 0.11], "600 K": [-0.3, -0.18, -0.06, 0.09], "900 K": [-0.51, -0.33, -0.15, 0.05]}, "conductivity_mass_in_electron_masses": {"300 K": [1.5, 1.5, 1.6, 1.7], "600 K": [1.6, 1.6, 1.6, 1.7], "900 K": [1.7, 1.7, 1.7, 1.7]}, "seebeck_mass_in_electron_masses": {"300 K": [2.9, 2.9, 3.1, 4.2], "600 K": [3.5, 3.5, 3.6, 3.7], "900 K": [3.4, 3.4, 3.4, 3.3]}, "highest_power_factor_over_relaxation_time_1e10_W_per_m_K2_s": {"300 K": 22, "600 K": 48, "900 K": 67}, "doping_at_that_power_factor_per_cm3": {"300 K": 1e+21, "600 K": 1e+21, "900 K": 1e+21}, "seebeck_coefficient_at_that_power_factor_microvolt_per_K": {"300 K": 113, "600 K": 169, "900 K": 203}, "gap_of_these_bands_eV": 2.93}, "ground_state": {"method": "r²SCAN", "program": "dft", "energy_above_hull_meV_per_atom": 41, "magnetic_order": "none"}, "notes_on_the_results": {"notes": ["The bands have a gap of 2.93 eV, against a gap of 2.96 eV without spin–orbit coupling.", "The sums count the calculated bands' states within 1.2 eV of the band edges, with BoltzTraP2's limit on the Fermi function's argument (fd._FD_XMAX) set to 60. For the second set, our script finds the mean squared velocity at each energy in bins of 0.005 meV, on up to eight randomly shifted k-meshes.", "BoltzTraP2 interpolated the bands from 463 k-points that symmetry leaves distinct, and misses further points near the edges by about 1 meV. The crystal's lattice planes lie up to 13.9 Å apart, so each k-point near a band edge was put on a line of 16 across the zone, at right angles to those planes. As a check, the sums were repeated with lines of half as many, and with a Fourier series that is smoother from one line to the next, each time with other random shifts. That changes the given tables of Seebeck coefficients and conductivities by 2% or less, with a coefficient's size taken as at least 86 μV/K and at most 500.", "The highest power factor is sought among the dopings of 10¹⁷ to 10²¹ per cm³ that give the coefficient the carriers' own sign, and leave the Fermi level within 0.5 eV of the gap. At 300, 600 and 900 K it is still rising at one of those limits."]}, "run_times": {"this_property": ["r²SCAN+SOC single point with band energies, 3 runs (10 atoms, 49 k-points): from 13 s (bands at 30 k-points) to 20 s (bands at 77 k-points) on 16 vCPUs (AMD EPYC), summing to 52 s.", "r²SCAN+SOC single point with band energies, 2 runs (10 atoms, 49 k-points, bands at 169 k-points): 2.9 to 3.0 min each on 4 vCPUs (Intel Xeon).", "BoltzTraP2, band interpolation and Boltzmann transport, 3 runs (10 atoms, 22 bands): from 31 s (250 irreducible k-points) to 46 s (463 irreducible k-points) on 4 vCPUs (AMD EPYC), summing to 1.8 min.", "Together these used 45 vCPU-minutes."]}}